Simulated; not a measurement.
{"material": "amorphous B₀.₇Sr₀.₃O₁.₃₅ on GaN", "family": "amorphous insulators on GaN and silicon carbide", "design": {"channel": "GaN", "host": "B", "guest": "Sr", "share": 0.3, "nitrogen": 0}, "what": "one periodic stack of amorphous B₀.₇Sr₀.₃O₁.₃₅ and GaN(0001), with two interfaces", "formula": "Ga120Sr16B38H18N120O82", "method": "Quenched from the melt with the learned potential PET-MAD, and partly relaxed in r²SCAN with the channel's inner planes held. The barriers use this stack's line-up, HSE06 edges for the channel, and dielectric-dependent PBE0 edges for the vibrating glass. The channel is two mirrored halves, whose backs are capped with hydrogen and face each other across a gap.", "check_against_measurements": {"summary": "Barriers for holes were compared with 18 photoemission values from three groups, mostly of simple oxides on GaN. A change of insulator within one group's values was 0.63 eV off, against 1.03 eV for predicting no change, but among the metal oxides alone it was hardly better than predicting no change. Barriers for electrons failed the same check (1.6 eV off, no better than no change), and oxynitrides, the interface's own dipole and the other properties are unchecked.", "properties": {"barrier for holes": {"bar": "missed, with an error in a change of 0.63 eV, where 0.5 was allowed and predicting no change gives 1.03", "least_change_taken_as_resolved": "0.65 eV"}}, "failed": {"barrier for electrons": "an error in a change of 1.63 eV, against a bar of 0.50 and 1.60 for predicting no change"}}, "known_limit": "Against 12 measured cases on GaN and SiC, ten of this method's conduction edges were within about 0.8 eV, as often high as low. MgO's was about 3 eV too low, and that of an oxide of Al and Ti 1.5 eV too high. So a change in the barrier for electrons between insulators was no better than predicting none.", "caveats": ["By our own rule, a cell is partly crystallised if its cations' strongest Bragg peak is over half a perfect crystal's. Glassy ones have 0.15 to 0.4 of it, and some lie between.", "The hybrid's gaps of these glasses can miss those of real films by about 2 eV either way. Silica's is 9.9 eV against a measured 8.9 (Afanas'ev and Stesmans, 2000), and MgO's barriers on GaN are 2.3 eV for holes and 0.1 for electrons, against a measured 1.2 and 2.8 (Supardan and colleagues, 2019)."], "quench_ps": 13.8, "partly_crystallised": false, "strongest_bragg_peak_of_the_cations": 0.113, "barriers_ev": {"electrons": 3.18, "holes": 1.597}, "r2scan_gap_at_one_k_point_ev": 1.678, "largest_force_left_ev_angstrom": 0.172, "structure_from_learned_potential": {"lattice_angstrom": [[9.567, 5.524, 0.0], [-9.567, 5.524, 0.0], [0.0, 0.0, 51.313]], "sites_fractional": [["Ga", 0.9978, 0.5022, 0.5491], ["Ga", 0.1651, 0.8377, 0.5469], ["Ga", 0.0017, 0.9999, 0.5447], ["Ga", 0.1551, 0.3219, 0.5465], ["Ga", 0.3334, 0.6704, 0.5488], ["Ga", 0.3355, 0.172, 0.5493], ["Ga", 0.5013, 0.5058, 0.5473], ["Ga", 0.6701, 0.8364, 0.5455], ["Ga", 0.4951, 0.9939, 0.5459], ["Ga", 0.6658, 0.3391, 0.5451], ["Ga", 0.8286, 0.6637, 0.5446], ["Ga", 0.8273, 0.1658, 0.5466], ["N", 0.1655, 0.6686, 0.5359], ["N", 0.3327, 0.0045, 0.5348], ["N", 0.17, 0.1657, 0.5338], ["N", 0.3256, 0.4971, 0.5369], ["N", 0.5004, 0.8306, 0.5339], ["N", 0.4975, 0.3376, 0.5346], ["N", 0.6657, 0.6696, 0.5331], ["N", 0.8376, 0.0049, 0.5336], ["N", 0.6599, 0.1669, 0.5346], ["N", 0.8357, 0.5003, 0.5332], ["N", 0.996, 0.8313, 0.5337], ["N", 0.9946, 0.3347, 0.5352], ["Ga", 0.1663, 0.6665, 0.4972], ["Ga", 0.3331, 0.0013, 0.4967], ["Ga", 0.1682, 0.1668, 0.496], ["Ga", 0.3324, 0.5, 0.4973], ["Ga", 0.4998, 0.8325, 0.496], ["Ga", 0.4989, 0.3335, 0.4965], ["Ga", 0.6664, 0.667, 0.4956], ["Ga", 0.834, 0.0008, 0.4958], ["Ga", 0.6656, 0.1666, 0.4963], ["Ga", 0.8346, 0.4999, 0.4958], ["Ga", 0.9997, 0.8329, 0.4958], ["Ga", 0.999, 0.334, 0.4967], ["N", 0.0, 0.5, 0.4837], ["N", 0.1667, 0.8333, 0.4837], ["N", 0.0, 0.0, 0.4837], ["N", 0.1667, 0.3333, 0.4837], ["N", 0.3333, 0.6667, 0.4837], ["N", 0.3333, 0.1667, 0.4837], ["N", 0.5, 0.5, 0.4837], ["N", 0.6667, 0.8333, 0.4837], ["N", 0.5, 0.0, 0.4837], ["N", 0.6667, 0.3333, 0.4837], ["N", 0.8333, 0.6667, 0.4837], ["N", 0.8333, 0.1667, 0.4837], ["Ga", 0.0, 0.5, 0.4456], ["Ga", 0.1667, 0.8333, 0.4456], ["Ga", 0.0, 0.0, 0.4456], ["Ga", 0.1667, 0.3333, 0.4456], ["Ga", 0.3333, 0.6667, 0.4456], ["Ga", 0.3333, 0.1667, 0.4456], ["Ga", 0.5, 0.5, 0.4456], ["Ga", 0.6667, 0.8333, 0.4456], ["Ga", 0.5, 0.0, 0.4456], ["Ga", 0.6667, 0.3333, 0.4456], ["Ga", 0.8333, 0.6667, 0.4456], ["Ga", 0.8333, 0.1667, 0.4456], ["N", 0.1667, 0.6667, 0.4331], ["N", 0.3333, 1.0, 0.4331], ["N", 0.1667, 0.1667, 0.4331], ["N", 0.3333, 0.5, 0.4331], ["N", 0.5, 0.8333, 0.4331], ["N", 0.5, 0.3333, 0.4331], ["N", 0.6667, 0.6667, 0.4331], ["N", 0.8333, 1.0, 0.4331], ["N", 0.6667, 0.1667, 0.4331], ["N", 0.8333, 0.5, 0.4331], ["N", 0.0, 0.8333, 0.4331], ["N", 1.0, 0.3333, 0.4331], ["Ga", 0.1667, 0.6667, 0.395], ["Ga", 0.3333, 1.0, 0.395], ["Ga", 0.1667, 0.1667, 0.395], ["Ga", 0.3333, 0.5, 0.395], ["Ga", 0.5, 0.8333, 0.395], ["Ga", 0.5, 0.3333, 0.395], ["Ga", 0.6667, 0.6667, 0.395], ["Ga", 0.8333, 1.0, 0.395], ["Ga", 0.6667, 0.1667, 0.395], ["Ga", 0.8333, 0.5, 0.395], ["Ga", 0.0, 0.8333, 0.395], ["Ga", 1.0, 0.3333, 0.395], ["N", 0.0, 0.5, 0.3825], ["N", 0.1667, 0.8333, 0.3825], ["N", 0.0, 0.0, 0.3825], ["N", 0.1667, 0.3333, 0.3825], ["N", 0.3333, 0.6667, 0.3825], ["N", 0.3333, 0.1667, 0.3825], ["N", 0.5, 0.5, 0.3825], ["N", 0.6667, 0.8333, 0.3825], ["N", 0.5, 0.0, 0.3825], ["N", 0.6667, 0.3333, 0.3825], ["N", 0.8333, 0.6667, 0.3825], ["N", 0.8333, 0.1667, 0.3825], ["Ga", 0.0, 0.5, 0.3443], ["Ga", 0.1667, 0.8333, 0.3443], ["Ga", 0.0, 0.0, 0.3443], ["Ga", 0.1667, 0.3333, 0.3443], ["Ga", 0.3333, 0.6667, 0.3443], ["Ga", 0.3333, 0.1667, 0.3443], ["Ga", 0.5, 0.5, 0.3443], ["Ga", 0.6667, 0.8333, 0.3443], ["Ga", 0.5, 0.0, 0.3443], ["Ga", 0.6667, 0.3333, 0.3443], ["Ga", 0.8333, 0.6667, 0.3443], ["Ga", 0.8333, 0.1667, 0.3443], ["N", 0.1667, 0.6667, 0.3319], ["N", 0.3333, 1.0, 0.3319], ["N", 0.1667, 0.1667, 0.3319], ["N", 0.3333, 0.5, 0.3319], ["N", 0.5, 0.8333, 0.3319], ["N", 0.5, 0.3333, 0.3319], ["N", 0.6667, 0.6667, 0.3319], ["N", 0.8333, 1.0, 0.3319], ["N", 0.6667, 0.1667, 0.3319], ["N", 0.8333, 0.5, 0.3319], ["N", 0.0, 0.8333, 0.3319], ["N", 1.0, 0.3333, 0.3319], ["H", 0.3333, 1.0, 0.312], ["H", 0.1667, 0.1667, 0.312], ["H", 0.3333, 0.5, 0.312], ["H", 0.5, 0.8333, 0.312], ["H", 0.6667, 0.6667, 0.312], ["H", 0.6667, 0.1667, 0.312], ["H", 0.8333, 0.5, 0.312], ["H", 0.0, 0.8333, 0.312], ["H", 1.0, 0.3333, 0.312], ["Ga", 0.9995, 0.4984, 0.0033], ["Ga", 0.1717, 0.8309, 0.999], ["Ga", 0.9992, 0.0012, 0.0019], ["Ga", 0.1685, 0.3335, 0.0001], ["Ga", 0.3365, 0.6697, 0.002], ["Ga", 0.3331, 0.1671, 0.9995], ["Ga", 0.5015, 0.4987, 0.9988], ["Ga", 0.6607, 0.8284, 0.0001], ["Ga", 0.5004, 0.0015, 0.0024], ["Ga", 0.6684, 0.3299, 0.0009], ["Ga", 0.8376, 0.6601, 0.9993], ["Ga", 0.8324, 0.1689, 1.0], ["N", 0.169, 0.6664, 0.0135], ["N", 0.3308, 0.0007, 0.0123], ["N", 0.1659, 0.1666, 0.0133], ["N", 0.3368, 0.5025, 0.0123], ["N", 0.5002, 0.8347, 0.0141], ["N", 0.502, 0.3327, 0.0123], ["N", 0.6705, 0.6644, 0.0109], ["N", 0.8282, 0.9977, 0.0118], ["N", 0.6675, 0.1657, 0.014], ["N", 0.8315, 0.496, 0.0142], ["N", 0.0027, 0.8323, 0.0109], ["N", 0.0028, 0.3311, 0.0127], ["Ga", 0.1675, 0.6674, 0.0512], ["Ga", 0.3325, 0.0005, 0.0505], ["Ga", 0.1672, 0.1671, 0.0508], ["Ga", 0.3341, 0.5002, 0.0505], ["Ga", 0.5004, 0.8337, 0.0514], ["Ga", 0.5004, 0.3332, 0.0503], ["Ga", 0.6671, 0.6658, 0.0499], ["Ga", 0.8319, 0.9998, 0.0503], ["Ga", 0.6672, 0.1671, 0.0513], ["Ga", 0.8323, 0.4993, 0.0514], ["Ga", 0.0005, 0.8327, 0.05], ["Ga", 0.0006, 0.3324, 0.0508], ["N", 0.0, 0.5, 0.0631], ["N", 0.1667, 0.8333, 0.0631], ["N", 0.0, 0.0, 0.0631], ["N", 0.1667, 0.3333, 0.0631], ["N", 0.3333, 0.6667, 0.0631], ["N", 0.3333, 0.1667, 0.0631], ["N", 0.5, 0.5, 0.0631], ["N", 0.6667, 0.8333, 0.0631], ["N", 0.5, 0.0, 0.0631], ["N", 0.6667, 0.3333, 0.0631], ["N", 0.8333, 0.6667, 0.0631], ["N", 0.8333, 0.1667, 0.0631], ["Ga", 0.0, 0.5, 0.1012], ["Ga", 0.1667, 0.8333, 0.1012], ["Ga", 0.0, 0.0, 0.1012], ["Ga", 0.1667, 0.3333, 0.1012], ["Ga", 0.3333, 0.6667, 0.1012], ["Ga", 0.3333, 0.1667, 0.1012], ["Ga", 0.5, 0.5, 0.1012], ["Ga", 0.6667, 0.8333, 0.1012], ["Ga", 0.5, 0.0, 0.1012], ["Ga", 0.6667, 0.3333, 0.1012], ["Ga", 0.8333, 0.6667, 0.1012], ["Ga", 0.8333, 0.1667, 0.1012], ["N", 0.1667, 0.6667, 0.1137], ["N", 0.3333, 1.0, 0.1137], ["N", 0.1667, 0.1667, 0.1137], ["N", 0.3333, 0.5, 0.1137], ["N", 0.5, 0.8333, 0.1137], ["N", 0.5, 0.3333, 0.1137], ["N", 0.6667, 0.6667, 0.1137], ["N", 0.8333, 1.0, 0.1137], ["N", 0.6667, 0.1667, 0.1137], ["N", 0.8333, 0.5, 0.1137], ["N", 0.0, 0.8333, 0.1137], ["N", 1.0, 0.3333, 0.1137], ["Ga", 0.1667, 0.6667, 0.1518], ["Ga", 0.3333, 1.0, 0.1518], ["Ga", 0.1667, 0.1667, 0.1518], ["Ga", 0.3333, 0.5, 0.1518], ["Ga", 0.5, 0.8333, 0.1518], ["Ga", 0.5, 0.3333, 0.1518], ["Ga", 0.6667, 0.6667, 0.1518], ["Ga", 0.8333, 1.0, 0.1518], ["Ga", 0.6667, 0.1667, 0.1518], ["Ga", 0.8333, 0.5, 0.1518], ["Ga", 0.0, 0.8333, 0.1518], ["Ga", 1.0, 0.3333, 0.1518], ["N", 0.0, 0.5, 0.1643], ["N", 0.1667, 0.8333, 0.1643], ["N", 0.0, 0.0, 0.1643], ["N", 0.1667, 0.3333, 0.1643], ["N", 0.3333, 0.6667, 0.1643], ["N", 0.3333, 0.1667, 0.1643], ["N", 0.5, 0.5, 0.1643], ["N", 0.6667, 0.8333, 0.1643], ["N", 0.5, 0.0, 0.1643], ["N", 0.6667, 0.3333, 0.1643], ["N", 0.8333, 0.6667, 0.1643], ["N", 0.8333, 0.1667, 0.1643], ["Ga", 0.0, 0.5, 0.2025], ["Ga", 0.1667, 0.8333, 0.2025], ["Ga", 0.0, 0.0, 0.2025], ["Ga", 0.1667, 0.3333, 0.2025], ["Ga", 0.3333, 0.6667, 0.2025], ["Ga", 0.3333, 0.1667, 0.2025], ["Ga", 0.5, 0.5, 0.2025], ["Ga", 0.6667, 0.8333, 0.2025], ["Ga", 0.5, 0.0, 0.2025], ["Ga", 0.6667, 0.3333, 0.2025], ["Ga", 0.8333, 0.6667, 0.2025], ["Ga", 0.8333, 0.1667, 0.2025], ["N", 0.1667, 0.6667, 0.2149], ["N", 0.3333, 1.0, 0.2149], ["N", 0.1667, 0.1667, 0.2149], ["N", 0.3333, 0.5, 0.2149], ["N", 0.5, 0.8333, 0.2149], ["N", 0.5, 0.3333, 0.2149], ["N", 0.6667, 0.6667, 0.2149], ["N", 0.8333, 1.0, 0.2149], ["N", 0.6667, 0.1667, 0.2149], ["N", 0.8333, 0.5, 0.2149], ["N", 0.0, 0.8333, 0.2149], ["N", 1.0, 0.3333, 0.2149], ["H", 0.3333, 1.0, 0.2348], ["H", 0.1667, 0.1667, 0.2348], ["H", 0.3333, 0.5, 0.2348], ["H", 0.5, 0.8333, 0.2348], ["H", 0.6667, 0.6667, 0.2348], ["H", 0.6667, 0.1667, 0.2348], ["H", 0.8333, 0.5, 0.2348], ["H", 0.0, 0.8333, 0.2348], ["H", 1.0, 0.3333, 0.2348], ["O", 0.1511, 0.8555, 0.582], ["Sr", 0.6407, 0.4541, 0.9285], ["O", 0.382, 0.8504, 0.6217], ["B", 0.4021, 0.9969, 0.6766], ["B", 0.4828, 0.8827, 0.643], ["O", 0.3535, 0.7186, 0.9646], ["O", 0.4147, 0.8884, 0.6669], ["O", 0.5056, 0.9037, 0.7205], ["O", 0.5197, 0.8835, 0.9336], ["O", 0.9945, 0.5077, 0.9682], ["Sr", 0.0652, 0.4134, 0.9295], ["B", 0.3757, 0.2077, 0.6568], ["O", 0.5281, 0.5894, 0.6259], ["O", 0.352, 0.1893, 0.5854], ["B", 0.3199, 0.2512, 0.6085], ["B", 0.7504, 0.9895, 0.7403], ["B", 0.0317, 0.0205, 0.9444], ["O", 0.292, 0.8559, 0.7414], ["Sr", 0.7787, 0.7729, 0.6192], ["O", 0.2663, 0.8841, 0.816], ["O", 0.7114, 0.8746, 0.5808], ["O", 0.8917, 0.5114, 0.9289], ["O", 0.6476, 0.1391, 0.933], ["O", 0.1687, 0.1717, 0.615], ["B", 0.9856, 0.974, 0.6832], ["Sr", 0.0414, 0.7678, 0.9202], ["B", 0.0771, 0.8961, 0.5965], ["O", 0.5358, 0.7861, 0.6437], ["O", 0.7164, 0.3633, 0.8857], ["O", 0.7882, 0.6865, 0.9039], ["Sr", 0.1325, 0.7688, 0.6538], ["Sr", 0.1498, 0.4177, 0.6181], ["Sr", 0.328, 0.4582, 0.6941], ["O", 0.9683, 0.6302, 0.8164], ["B", 0.3943, 0.8312, 0.5953], ["B", 0.2802, 0.5048, 0.7965], ["O", 0.3309, 0.3677, 0.8396], ["B", 0.7191, 0.2214, 0.9549], ["O", 0.0771, 0.2342, 0.5791], ["O", 0.9131, 0.3106, 0.8903], ["O", 0.3411, 0.2641, 0.6754], ["B", 0.0661, 0.1998, 0.7057], ["Sr", 0.0432, 0.3179, 0.7649], ["O", 0.3625, 0.9881, 0.7024], ["B", 0.3478, 0.4306, 0.8946], ["O", 0.6114, 0.0293, 0.6392], ["O", 0.9118, 0.0095, 0.6654], ["B", 0.0947, 0.1375, 0.5925], ["O", 0.5466, 0.5692, 0.581], ["O", 0.2081, 0.3471, 0.964], ["O", 0.0125, 0.872, 0.6808], ["O", 0.3136, 0.2024, 0.965], ["O", 0.3288, 0.5591, 0.6505], ["O", 0.4031, 0.093, 0.6594], ["O", 0.0292, 0.059, 0.706], ["B", 0.8148, 0.3365, 0.8879], ["O", 0.1317, 0.0287, 0.7703], ["Sr", 0.1549, 0.7147, 0.7777], ["O", 0.0453, 0.5304, 0.7412], ["B", 0.7467, 0.0665, 0.6365], ["B", 0.3632, 0.0019, 0.8234], ["O", 0.996, 0.489, 0.5855], ["B", 0.0017, 0.0596, 0.8133], ["O", 0.068, 0.0042, 0.9225], ["B", 0.2422, 0.7344, 0.9509], ["O", 0.5945, 0.7804, 0.9663], ["O", 0.1426, 0.2917, 0.7233], ["O", 0.9786, 0.0207, 0.9664], ["B", 0.0609, 0.5908, 0.7196], ["O", 0.4982, 0.0145, 0.9674], ["B", 0.0154, 0.9138, 0.7783], ["O", 0.8313, 0.5078, 0.6145], ["O", 0.4431, 0.1236, 0.8313], ["O", 0.6812, 0.3139, 0.9648], ["O", 0.4598, 0.4509, 0.9634], ["O", 0.3876, 0.5739, 0.8153], ["O", 0.8278, 0.114, 0.7453], ["O", 0.0526, 0.5589, 0.6298], ["B", 0.6216, 0.3205, 0.7767], ["O", 0.2831, 0.4052, 0.7814], ["O", 0.0286, 0.859, 0.6201], ["Sr", 0.3041, 0.2188, 0.7963], ["B", 0.7716, 0.5045, 0.5905], ["B", 0.5364, 0.7976, 0.7232], ["B", 0.4277, 0.4818, 0.8256], ["B", 0.7895, 0.6998, 0.8795], ["O", 0.8157, 0.6337, 0.5801], ["O", 0.8076, 0.7155, 0.8553], ["O", 0.6784, 0.3756, 0.5808], ["O", 0.464, 0.9545, 0.5812], ["O", 0.037, 0.9994, 0.5826], ["O", 0.852, 0.6227, 0.9643], ["Sr", 0.1216, 0.9183, 0.7263], ["B", 0.4548, 0.6432, 0.641], ["O", 0.201, 0.6751, 0.9281], ["O", 0.7408, 0.4253, 0.7807], ["O", 0.0781, 0.659, 0.699], ["O", 0.9663, 0.7857, 0.7671], ["O", 0.4676, 0.6678, 0.7166], ["Sr", 0.0875, 0.3035, 0.8475], ["B", 0.7543, 0.002, 0.5917], ["O", 0.9457, 0.4151, 0.8377], ["O", 0.2207, 0.3968, 0.8946], ["O", 0.8233, 0.2024, 0.9649], ["O", 0.9853, 0.1626, 0.8042], ["B", 0.9646, 0.5243, 0.61], ["B", 0.9082, 0.5416, 0.9545], ["B", 0.9592, 0.5192, 0.8259], ["O", 0.1857, 0.9094, 0.8822], ["O", 0.7706, 0.1207, 0.5811], ["B", 0.4735, 0.5149, 0.6028], ["O", 0.4028, 0.2514, 0.6304], ["O", 0.7912, 0.0067, 0.618], ["O", 0.6768, 0.8569, 0.7354], ["B", 0.2788, 0.0352, 0.8872], ["O", 0.0224, 0.2422, 0.683], ["O", 0.1888, 0.8083, 0.9635], ["B", 0.553, 0.0125, 0.9439], ["B", 0.3847, 0.9093, 0.7223], ["Sr", 0.5358, 0.1587, 0.6096], ["O", 0.9424, 0.9196, 0.8012], ["Sr", 0.5212, 0.3343, 0.858], ["B", 0.3268, 0.3319, 0.9628], ["Sr", 0.7597, 0.6416, 0.7966], ["O", 0.3426, 0.7005, 0.5848], ["O", 0.4747, 0.4636, 0.8958], ["O", 0.0837, 0.0767, 0.8347], ["O", 0.8491, 0.1742, 0.651], ["B", 0.9293, 0.1417, 0.6666], ["Sr", 0.0542, 0.854, 0.8411], ["O", 0.4994, 0.2209, 0.7735], ["B", 0.4942, 0.7934, 0.9543], ["O", 0.1717, 0.5297, 0.7955], ["O", 0.3476, 0.3944, 0.6024], ["O", 0.3721, 0.1581, 0.8911], ["O", 0.555, 0.4945, 0.8212]]}, "structure_after_r2scan": {"lattice_angstrom": [[9.567, 5.524, 0.0], [-9.567, 5.524, 0.0], [0.0, 0.0, 51.313]], "sites_fractional": [["Ga", 0.9985, 0.5001, 0.5483], ["Ga", 0.1646, 0.8355, 0.5466], ["Ga", 0.0006, 0.9975, 0.5445], ["Ga", 0.1536, 0.32, 0.5476], ["Ga", 0.3331, 0.6695, 0.5486], ["Ga", 0.3347, 0.1699, 0.5494], ["Ga", 0.499, 0.5018, 0.5475], ["Ga", 0.6686, 0.8336, 0.5448], ["Ga", 0.495, 0.9933, 0.5457], ["Ga", 0.6659, 0.3369, 0.5452], ["Ga", 0.8276, 0.6605, 0.5448], ["Ga", 0.8267, 0.1628, 0.5467], ["N", 0.1658, 0.6675, 0.5354], ["N", 0.332, 0.003, 0.5346], ["N", 0.1691, 0.1643, 0.534], ["N", 0.3246, 0.4951, 0.5371], ["N", 0.5001, 0.83, 0.5335], ["N", 0.4974, 0.3353, 0.5346], ["N", 0.6639, 0.6657, 0.5333], ["N", 0.8369, 0.0024, 0.5333], ["N", 0.6605, 0.1655, 0.5345], ["N", 0.8352, 0.4984, 0.533], ["N", 0.9949, 0.8288, 0.5337], ["N", 0.9941, 0.3314, 0.5351], ["Ga", 0.1664, 0.6666, 0.497], ["Ga", 0.3331, 0.0013, 0.4966], ["Ga", 0.1683, 0.167, 0.4962], ["Ga", 0.3319, 0.4995, 0.4975], ["Ga", 0.4996, 0.8326, 0.4959], ["Ga", 0.4989, 0.3333, 0.4966], ["Ga", 0.6662, 0.6663, 0.4958], ["Ga", 0.8341, 0.0008, 0.4957], ["Ga", 0.6658, 0.1665, 0.4963], ["Ga", 0.8344, 0.4997, 0.4957], ["Ga", 0.9995, 0.8325, 0.4958], ["Ga", 0.9992, 0.3335, 0.4968], ["N", 0.0, 0.5, 0.4837], ["N", 0.1667, 0.8333, 0.4837], ["N", 0.0, 0.0, 0.4837], ["N", 0.1667, 0.3333, 0.4837], ["N", 0.3333, 0.6667, 0.4837], ["N", 0.3333, 0.1667, 0.4837], ["N", 0.5, 0.5, 0.4837], ["N", 0.6667, 0.8333, 0.4837], ["N", 0.5, 0.0, 0.4837], ["N", 0.6667, 0.3333, 0.4837], ["N", 0.8333, 0.6667, 0.4837], ["N", 0.8333, 0.1667, 0.4837], ["Ga", 0.0, 0.5, 0.4456], ["Ga", 0.1667, 0.8333, 0.4456], ["Ga", 0.0, 0.0, 0.4456], ["Ga", 0.1667, 0.3333, 0.4456], ["Ga", 0.3333, 0.6667, 0.4456], ["Ga", 0.3333, 0.1667, 0.4456], ["Ga", 0.5, 0.5, 0.4456], ["Ga", 0.6667, 0.8333, 0.4456], ["Ga", 0.5, 0.0, 0.4456], ["Ga", 0.6667, 0.3333, 0.4456], ["Ga", 0.8333, 0.6667, 0.4456], ["Ga", 0.8333, 0.1667, 0.4456], ["N", 0.1667, 0.6667, 0.4331], ["N", 0.3333, 1.0, 0.4331], ["N", 0.1667, 0.1667, 0.4331], ["N", 0.3333, 0.5, 0.4331], ["N", 0.5, 0.8333, 0.4331], ["N", 0.5, 0.3333, 0.4331], ["N", 0.6667, 0.6667, 0.4331], ["N", 0.8333, 1.0, 0.4331], ["N", 0.6667, 0.1667, 0.4331], ["N", 0.8333, 0.5, 0.4331], ["N", 0.0, 0.8333, 0.4331], ["N", 1.0, 0.3333, 0.4331], ["Ga", 0.1667, 0.6667, 0.395], ["Ga", 0.3333, 1.0, 0.395], ["Ga", 0.1667, 0.1667, 0.395], ["Ga", 0.3333, 0.5, 0.395], ["Ga", 0.5, 0.8333, 0.395], ["Ga", 0.5, 0.3333, 0.395], ["Ga", 0.6667, 0.6667, 0.395], ["Ga", 0.8333, 1.0, 0.395], ["Ga", 0.6667, 0.1667, 0.395], ["Ga", 0.8333, 0.5, 0.395], ["Ga", 0.0, 0.8333, 0.395], ["Ga", 1.0, 0.3333, 0.395], ["N", 0.0, 0.5, 0.3825], ["N", 0.1667, 0.8333, 0.3825], ["N", 0.0, 0.0, 0.3825], ["N", 0.1667, 0.3333, 0.3825], ["N", 0.3333, 0.6667, 0.3825], ["N", 0.3333, 0.1667, 0.3825], ["N", 0.5, 0.5, 0.3825], ["N", 0.6667, 0.8333, 0.3825], ["N", 0.5, 0.0, 0.3825], ["N", 0.6667, 0.3333, 0.3825], ["N", 0.8333, 0.6667, 0.3825], ["N", 0.8333, 0.1667, 0.3825], ["Ga", 0.0, 0.5, 0.3443], ["Ga", 0.1667, 0.8333, 0.3443], ["Ga", 0.0, 0.0, 0.3443], ["Ga", 0.1667, 0.3333, 0.3443], ["Ga", 0.3333, 0.6667, 0.3443], ["Ga", 0.3333, 0.1667, 0.3443], ["Ga", 0.5, 0.5, 0.3443], ["Ga", 0.6667, 0.8333, 0.3443], ["Ga", 0.5, 0.0, 0.3443], ["Ga", 0.6667, 0.3333, 0.3443], ["Ga", 0.8333, 0.6667, 0.3443], ["Ga", 0.8333, 0.1667, 0.3443], ["N", 0.1667, 0.6667, 0.3319], ["N", 0.3333, 1.0, 0.3319], ["N", 0.1667, 0.1667, 0.3319], ["N", 0.3333, 0.5, 0.3319], ["N", 0.5, 0.8333, 0.3319], ["N", 0.5, 0.3333, 0.3319], ["N", 0.6667, 0.6667, 0.3319], ["N", 0.8333, 1.0, 0.3319], ["N", 0.6667, 0.1667, 0.3319], ["N", 0.8333, 0.5, 0.3319], ["N", 0.0, 0.8333, 0.3319], ["N", 1.0, 0.3333, 0.3319], ["H", 0.3333, 1.0, 0.312], ["H", 0.1667, 0.1667, 0.312], ["H", 0.3333, 0.5, 0.312], ["H", 0.5, 0.8333, 0.312], ["H", 0.6667, 0.6667, 0.312], ["H", 0.6667, 0.1667, 0.312], ["H", 0.8333, 0.5, 0.312], ["H", 0.0, 0.8333, 0.312], ["H", 1.0, 0.3333, 0.312], ["Ga", 0.0001, 0.4993, 0.0024], ["Ga", 0.1718, 0.832, 0.9989], ["Ga", 0.0005, 0.0022, 0.0016], ["Ga", 0.1688, 0.3345, 0.9996], ["Ga", 0.3369, 0.671, 0.0016], ["Ga", 0.3338, 0.1684, 0.9994], ["Ga", 0.5018, 0.4996, 0.9985], ["Ga", 0.6612, 0.8292, 0.9998], ["Ga", 0.5013, 0.003, 0.0021], ["Ga", 0.669, 0.3314, 0.0003], ["Ga", 0.8386, 0.6612, 0.9989], ["Ga", 0.8326, 0.17, 0.9997], ["N", 0.1694, 0.6672, 0.0132], ["N", 0.3316, 0.0018, 0.0122], ["N", 0.1667, 0.168, 0.0132], ["N", 0.3372, 0.5035, 0.0121], ["N", 0.5007, 0.8357, 0.0139], ["N", 0.5028, 0.3339, 0.0121], ["N", 0.671, 0.6651, 0.0107], ["N", 0.8293, 0.9987, 0.0115], ["N", 0.6681, 0.1673, 0.0139], ["N", 0.8327, 0.497, 0.0139], ["N", 0.0032, 0.8332, 0.011], ["N", 0.0034, 0.3324, 0.0124], ["Ga", 0.1674, 0.6673, 0.051], ["Ga", 0.3326, 0.0006, 0.0504], ["Ga", 0.1672, 0.1674, 0.0507], ["Ga", 0.3341, 0.5004, 0.0503], ["Ga", 0.5003, 0.8339, 0.0513], ["Ga", 0.5006, 0.3334, 0.0501], ["Ga", 0.6672, 0.6658, 0.0497], ["Ga", 0.832, 1.0, 0.0501], ["Ga", 0.6672, 0.1673, 0.0511], ["Ga", 0.8324, 0.4994, 0.0511], ["Ga", 0.0005, 0.8327, 0.0499], ["Ga", 0.0007, 0.3327, 0.0505], ["N", 0.0, 0.5, 0.0631], ["N", 0.1667, 0.8333, 0.0631], ["N", 0.0, 0.0, 0.0631], ["N", 0.1667, 0.3333, 0.0631], ["N", 0.3333, 0.6667, 0.0631], ["N", 0.3333, 0.1667, 0.0631], ["N", 0.5, 0.5, 0.0631], ["N", 0.6667, 0.8333, 0.0631], ["N", 0.5, 0.0, 0.0631], ["N", 0.6667, 0.3333, 0.0631], ["N", 0.8333, 0.6667, 0.0631], ["N", 0.8333, 0.1667, 0.0631], ["Ga", 0.0, 0.5, 0.1012], ["Ga", 0.1667, 0.8333, 0.1012], ["Ga", 0.0, 0.0, 0.1012], ["Ga", 0.1667, 0.3333, 0.1012], ["Ga", 0.3333, 0.6667, 0.1012], ["Ga", 0.3333, 0.1667, 0.1012], ["Ga", 0.5, 0.5, 0.1012], ["Ga", 0.6667, 0.8333, 0.1012], ["Ga", 0.5, 0.0, 0.1012], ["Ga", 0.6667, 0.3333, 0.1012], ["Ga", 0.8333, 0.6667, 0.1012], ["Ga", 0.8333, 0.1667, 0.1012], ["N", 0.1667, 0.6667, 0.1137], ["N", 0.3333, 1.0, 0.1137], ["N", 0.1667, 0.1667, 0.1137], ["N", 0.3333, 0.5, 0.1137], ["N", 0.5, 0.8333, 0.1137], ["N", 0.5, 0.3333, 0.1137], ["N", 0.6667, 0.6667, 0.1137], ["N", 0.8333, 1.0, 0.1137], ["N", 0.6667, 0.1667, 0.1137], ["N", 0.8333, 0.5, 0.1137], ["N", 0.0, 0.8333, 0.1137], ["N", 1.0, 0.3333, 0.1137], ["Ga", 0.1667, 0.6667, 0.1518], ["Ga", 0.3333, 1.0, 0.1518], ["Ga", 0.1667, 0.1667, 0.1518], ["Ga", 0.3333, 0.5, 0.1518], ["Ga", 0.5, 0.8333, 0.1518], ["Ga", 0.5, 0.3333, 0.1518], ["Ga", 0.6667, 0.6667, 0.1518], ["Ga", 0.8333, 1.0, 0.1518], ["Ga", 0.6667, 0.1667, 0.1518], ["Ga", 0.8333, 0.5, 0.1518], ["Ga", 0.0, 0.8333, 0.1518], ["Ga", 1.0, 0.3333, 0.1518], ["N", 0.0, 0.5, 0.1643], ["N", 0.1667, 0.8333, 0.1643], ["N", 0.0, 0.0, 0.1643], ["N", 0.1667, 0.3333, 0.1643], ["N", 0.3333, 0.6667, 0.1643], ["N", 0.3333, 0.1667, 0.1643], ["N", 0.5, 0.5, 0.1643], ["N", 0.6667, 0.8333, 0.1643], ["N", 0.5, 0.0, 0.1643], ["N", 0.6667, 0.3333, 0.1643], ["N", 0.8333, 0.6667, 0.1643], ["N", 0.8333, 0.1667, 0.1643], ["Ga", 0.0, 0.5, 0.2025], ["Ga", 0.1667, 0.8333, 0.2025], ["Ga", 0.0, 0.0, 0.2025], ["Ga", 0.1667, 0.3333, 0.2025], ["Ga", 0.3333, 0.6667, 0.2025], ["Ga", 0.3333, 0.1667, 0.2025], ["Ga", 0.5, 0.5, 0.2025], ["Ga", 0.6667, 0.8333, 0.2025], ["Ga", 0.5, 0.0, 0.2025], ["Ga", 0.6667, 0.3333, 0.2025], ["Ga", 0.8333, 0.6667, 0.2025], ["Ga", 0.8333, 0.1667, 0.2025], ["N", 0.1667, 0.6667, 0.2149], ["N", 0.3333, 1.0, 0.2149], ["N", 0.1667, 0.1667, 0.2149], ["N", 0.3333, 0.5, 0.2149], ["N", 0.5, 0.8333, 0.2149], ["N", 0.5, 0.3333, 0.2149], ["N", 0.6667, 0.6667, 0.2149], ["N", 0.8333, 1.0, 0.2149], ["N", 0.6667, 0.1667, 0.2149], ["N", 0.8333, 0.5, 0.2149], ["N", 0.0, 0.8333, 0.2149], ["N", 1.0, 0.3333, 0.2149], ["H", 0.3333, 1.0, 0.2348], ["H", 0.1667, 0.1667, 0.2348], ["H", 0.3333, 0.5, 0.2348], ["H", 0.5, 0.8333, 0.2348], ["H", 0.6667, 0.6667, 0.2348], ["H", 0.6667, 0.1667, 0.2348], ["H", 0.8333, 0.5, 0.2348], ["H", 0.0, 0.8333, 0.2348], ["H", 1.0, 0.3333, 0.2348], ["O", 0.1528, 0.8539, 0.5817], ["Sr", 0.646, 0.4645, 0.9268], ["O", 0.3864, 0.8524, 0.6214], ["B", 0.4216, 0.9966, 0.6766], ["B", 0.4896, 0.8799, 0.642], ["O", 0.3535, 0.7208, 0.9643], ["O", 0.4285, 0.8857, 0.6667], ["O", 0.533, 0.8985, 0.7203], ["O", 0.5208, 0.8863, 0.9334], ["O", 0.9969, 0.5094, 0.9672], ["Sr", 0.0746, 0.4245, 0.9266], ["B", 0.3768, 0.1965, 0.6573], ["O", 0.5268, 0.5782, 0.6266], ["O", 0.3506, 0.1889, 0.5854], ["B", 0.3138, 0.242, 0.6089], ["B", 0.7755, 0.0016, 0.7397], ["B", 0.0544, 0.0318, 0.9449], ["O", 0.3211, 0.8608, 0.7411], ["Sr", 0.7739, 0.7594, 0.6181], ["O", 0.2741, 0.8989, 0.8133], ["O", 0.7075, 0.8638, 0.58], ["O", 0.8973, 0.5207, 0.928], ["O", 0.6475, 0.1423, 0.9325], ["O", 0.1623, 0.1573, 0.6154], ["B", 0.0029, 0.9723, 0.6819], ["Sr", 0.048, 0.7772, 0.9185], ["B", 0.0738, 0.8894, 0.5959], ["O", 0.5394, 0.7809, 0.6416], ["O", 0.7186, 0.383, 0.8844], ["O", 0.7945, 0.7007, 0.9042], ["Sr", 0.1472, 0.7686, 0.6507], ["Sr", 0.1395, 0.3845, 0.6288], ["Sr", 0.3704, 0.4643, 0.696], ["O", 0.9641, 0.6403, 0.8129], ["B", 0.3979, 0.8346, 0.5947], ["B", 0.3015, 0.5174, 0.7918], ["O", 0.3575, 0.3961, 0.8321], ["B", 0.7186, 0.2235, 0.9546], ["O", 0.0741, 0.2266, 0.5797], ["O", 0.9162, 0.332, 0.889], ["O", 0.342, 0.2499, 0.6765], ["B", 0.09, 0.2058, 0.7008], ["Sr", 0.0591, 0.3264, 0.7596], ["O", 0.4036, 0.0003, 0.7031], ["B", 0.3523, 0.4355, 0.8909], ["O", 0.6193, 0.0256, 0.6381], ["O", 0.9158, 0.9958, 0.6648], ["B", 0.0898, 0.1286, 0.5927], ["O", 0.5391, 0.5511, 0.5819], ["O", 0.2089, 0.3488, 0.9636], ["O", 0.0392, 0.8771, 0.6797], ["O", 0.3135, 0.2033, 0.9649], ["O", 0.3392, 0.556, 0.6537], ["O", 0.413, 0.0878, 0.6593], ["O", 0.0491, 0.065, 0.7035], ["B", 0.8177, 0.3572, 0.8867], ["O", 0.1512, 0.0586, 0.7649], ["Sr", 0.1708, 0.7161, 0.7766], ["O", 0.0869, 0.548, 0.7385], ["B", 0.7525, 0.0578, 0.6351], ["B", 0.3725, 0.0211, 0.818], ["O", 0.9965, 0.487, 0.584], ["B", 0.0195, 0.0797, 0.8064], ["O", 0.0981, 0.0225, 0.9231], ["B", 0.244, 0.7394, 0.9507], ["O", 0.5947, 0.7829, 0.9661], ["O", 0.1601, 0.3033, 0.718], ["O", 0.9871, 0.0182, 0.9658], ["B", 0.107, 0.6096, 0.7168], ["O", 0.5008, 0.0174, 0.9672], ["B", 0.0431, 0.937, 0.7732], ["O", 0.8379, 0.5022, 0.6143], ["O", 0.4578, 0.1474, 0.8221], ["O", 0.6826, 0.3179, 0.9642], ["O", 0.4608, 0.452, 0.9631], ["O", 0.4252, 0.6001, 0.8064], ["O", 0.8475, 0.1296, 0.7388], ["O", 0.0604, 0.5476, 0.6287], ["B", 0.6425, 0.35, 0.7664], ["O", 0.3007, 0.4249, 0.7743], ["O", 0.0233, 0.8479, 0.6193], ["Sr", 0.3334, 0.2439, 0.7898], ["B", 0.7757, 0.4978, 0.5906], ["B", 0.5689, 0.7983, 0.726], ["B", 0.4617, 0.5102, 0.819], ["B", 0.8016, 0.7254, 0.8801], ["O", 0.8139, 0.6262, 0.5801], ["O", 0.8238, 0.7518, 0.8563], ["O", 0.6817, 0.3687, 0.5809], ["O", 0.4658, 0.9591, 0.581], ["O", 0.0328, 0.9914, 0.5823], ["O", 0.8542, 0.6252, 0.964], ["Sr", 0.17, 0.9491, 0.7237], ["B", 0.4587, 0.6373, 0.6416], ["O", 0.2063, 0.6845, 0.9274], ["O", 0.7609, 0.4559, 0.7704], ["O", 0.126, 0.675, 0.6958], ["O", 0.0087, 0.8098, 0.7632], ["O", 0.511, 0.6679, 0.7199], ["Sr", 0.1087, 0.337, 0.8368], ["B", 0.7533, 0.9912, 0.5909], ["O", 0.9244, 0.4159, 0.8332], ["O", 0.2285, 0.412, 0.8902], ["O", 0.8201, 0.2013, 0.9649], ["O", 0.9882, 0.1752, 0.7986], ["B", 0.971, 0.517, 0.609], ["B", 0.9122, 0.5467, 0.9538], ["B", 0.9426, 0.525, 0.8227], ["O", 0.1761, 0.9089, 0.8785], ["O", 0.7678, 0.1103, 0.5808], ["B", 0.4657, 0.5022, 0.6039], ["O", 0.3964, 0.239, 0.6308], ["O", 0.7946, 0.9952, 0.6169], ["O", 0.7053, 0.8657, 0.7402], ["B", 0.2774, 0.0334, 0.8813], ["O", 0.049, 0.2393, 0.6765], ["O", 0.1891, 0.8112, 0.9633], ["B", 0.5548, 0.0155, 0.9435], ["B", 0.4166, 0.9124, 0.7224], ["Sr", 0.5385, 0.1578, 0.6103], ["O", 0.9589, 0.9384, 0.7947], ["Sr", 0.5348, 0.3495, 0.8529], ["B", 0.3275, 0.3333, 0.9625], ["Sr", 0.7708, 0.6682, 0.7861], ["O", 0.348, 0.7058, 0.584], ["O", 0.4761, 0.4582, 0.8927], ["O", 0.1129, 0.1031, 0.826], ["O", 0.8588, 0.1645, 0.6492], ["B", 0.9403, 0.1299, 0.6639], ["Sr", 0.0548, 0.8703, 0.8363], ["O", 0.5206, 0.2502, 0.763], ["B", 0.4946, 0.7963, 0.9541], ["O", 0.1828, 0.5239, 0.7968], ["O", 0.3366, 0.3857, 0.6048], ["O", 0.3779, 0.1546, 0.8824], ["O", 0.59, 0.5223, 0.8164]]}, "definitions": "The barrier for holes is the channel's valence edge less the insulator's, and that for electrons is the insulator's conduction edge less the channel's. By our own rule, the glass's valence edge passes over one filled level for every 20 anions, which in oxides usually puts it 0.2 to 0.7 eV under the highest, and with nitrogen can put it further. Its conduction edge passes over up to as many empty levels that are spread over fewer than ten atoms.", "run_times": ["r²SCAN and HSE06 on the channel's crystal (4 atoms): 11 s on 16 vCPUs (Intel Xeon).", "melt, quench and vibrations of the glass with PET-MAD, 6 runs (122 atoms): 3,415 to 3,608 s each on 4 vCPUs (AMD EPYC).", "r²SCAN relaxation of the glass in the DFT code, 6 runs (122 atoms): 306 to 1,105 s each on 16 vCPUs (AMD EPYC, Intel Xeon).", "levels of the glass in the DFT code, once with HSE06 and twice with dielectric-dependent PBE0, 6 runs (122 atoms): 267 to 363 s each on 16 vCPUs (AMD EPYC).", "melt and quench of the insulator on the channel with PET-MAD, 10 runs (304 atoms): 1,252 to 2,907 s each on 16 vCPUs (AMD EPYC).", "r²SCAN relaxation of the stack in the DFT code, 10 runs (394 atoms): 636 to 1,874 s each on 16 vCPUs (Intel Xeon)."]}